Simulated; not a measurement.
{"formula": "KNb2Cl11", "space_group": "P-1", "property": "band gap", "method": {"name": "HSE06, without phonons or spin–orbit coupling, but for the values that name the coupling", "program": "dft", "known_error": "We have no test on such crystals, and in our tests on other compounds of early transition metals HSE06 was usually wider than the measured gap, mostly an edge of absorption, by 0.4 to 1.0 eV."}, "values": {"band_gap_eV": 3.18, "gap_type": "direct", "valence_top_at": "Γ", "conduction_bottom_at": "Γ", "least_direct_gap_eV": 3.18, "band_gap_with_spin_orbit_eV": 3.17}, "structure": {"cell": {"a": 6.678, "b": 6.829, "c": 16.9, "alpha": 79.16, "beta": 78.34, "gamma": 85.23}, "sites": [["K", "2i", 0.2436, 0.2416, 0.0099], ["Nb", "2i", 0.167, 0.6713, 0.1647], ["Nb", "2i", 0.3243, 0.8281, 0.5915], ["Cl", "2i", -0.0007, 0.8763, 0.6583], ["Cl", "2i", 0.048, 0.0363, 0.8518], ["Cl", "2i", 0.1029, 0.5149, 0.8489], ["Cl", "2i", 0.0885, 0.6376, 0.3038], ["Cl", "2i", 0.22, 0.7085, 0.4876], ["Cl", "2i", 0.2558, 0.7206, 0.0108], ["Cl", "2i", 0.314, 0.1689, 0.4994], ["Cl", "2i", 0.3809, 0.3814, 0.1676], ["Cl", "2i", 0.4151, 0.5213, 0.6552], ["Cl", "2i", 0.4499, 0.87, 0.1501], ["Cl", "2i", 0.4631, 0.9935, 0.6737]], "relaxed_in": "r²SCAN+rVV10", "starting_structure": "a calculated one from the Materials Project"}, "ground_state": {"method": "r²SCAN+rVV10", "program": "dft", "energy_above_hull_meV_per_atom": 1, "band_gap_eV": 2.34, "magnetic_order": "none"}, "notes_on_the_results": {"notes": ["The gap with spin–orbit coupling is HSE06's, less the 0.01 eV that the coupling takes from the gap in r²SCAN on this structure."]}, "run_times": {"this_property": ["HSE06 single point with band energies (28 atoms, 12 k-points, bands at 7 k-points): 31 s on 32 vCPUs (AMD EPYC).", "r²SCAN single point (28 atoms, 16 k-points): 14 s on 4 vCPUs (Intel Xeon 6975P-C).", "r²SCAN single point (28 atoms, 60 k-points): 3 s on one H100 GPU.", "r²SCAN single point with band energies, 2 runs (28 atoms, 16 k-points): 30 s (bands at 7 k-points) and 42 s (bands at 58 k-points) on 4 vCPUs.", "r²SCAN+SOC single point with band energies (28 atoms, 16 k-points, with a search for the band edges over many further k-points): 35 s on 16 vCPUs (AMD EPYC).", "Together these used 32 vCPU-minutes and 3 s of an H100.", "Of these, the runs added for a study of the band edges with spin–orbit coupling (methods run: r²SCAN, r²SCAN+SOC) used 15 vCPU-minutes and 3 s of an H100.", "A calculation may also rest on runs that weren't added for it."]}}